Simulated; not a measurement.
{"material": "amorphous SiO₂/largely crystalline HfO₂ with an oxide layer of 75% Ti and 25% Te", "family": "dipole layers between amorphous silica and largely crystalline hafnia", "design": {"dopant": "Ti", "codopant": "Te", "share": 25}, "added_cations_1e14_per_cm2": {"Te": 1.81, "Ti": 5.44}, "method": "Learned potentials made this structure. NEP89 quenched the two films, and PET-MAD relaxed them, and then, with every mass set to 25 u, melted the middle of the stack at 5000 K, held it at 3200 K for 4.5 ps, cooled it to 1400 K in 9 ps and then to 100 K, and relaxed it. r²SCAN at 500 eV (PAW, Γ point, dipole correction) then relaxed it for up to 12 steps, towards 0.12 eV/Å. Atoms tagged 0 stayed where the potentials put them, and those tagged 2 moved as one body. The undoped stacks' and crystalline oxides' values were calculated beforehand in the DFT code, with the same PAW files. A threshold shift is the vacuum step of a blank, which is the same stack with a layer of HfO₂, less this stack's.", "check_against_measurements": "This method missed its check: for six elements, differences between mean shifts were 0.32 V off, where 0.25 was allowed and predicting no change gives 0.44. That supports a large change's direction, and not its size. The other quantities are unchecked. No measured shift was compared for Te. Measured with Ti alone, in other stacks: about +0.25 V for 1 nm of its oxide (Maeng et al., Applied Physics Letters 96, 082905, 2010).", "limits": "There is no silicon channel, gate metal or fixed charge, and the layer was put at the interface by hand. The potentials have no explicit long-range electrostatics. PET-MAD's energies favour large dipoles more than r²SCAN's do, so it probably exaggerates differences between layers. The slab's free faces can set its gap. The melt's height is fixed by an assumed volume for each oxide, which the added thickness mostly repeats.", "note": "This is one small glass. Its step scatters from glass to glass by 0.6 to 1.2 V, depending on the layer, so only the mean of many is a prediction. A state's shares are as the DFT code divides it among the atoms, and another division would give other shares.", "zero_of_the_shifts": "The blank only adds HfO₂ to HfO₂, which should shift nothing, yet its vacuum step lies 0.26 ± 0.05 V from that of the stack with no layer, for an unknown cause. So the zero of these shifts is unsure by about that much, and those from the blank were mostly more negative than the measured ones.", "threshold_shift_of_all_cells_V": {"mean": -0.373, "standard_error": 0.063, "cells": 126, "mean_from_the_stack_with_no_layer": -0.104}, "r2SCAN": {"vacuum_step_hafnia_less_silica_eV": -1.292, "slab_gap_eV": 2.967, "highest_filled_state_shares": {"Si": 0.02, "O": 0.77, "Hf": 0.0, "Ti": 0.03, "Te": 0.18}, "lowest_empty_state_shares": {"Si": 0.01, "O": 0.22, "Hf": 0.02, "Ti": 0.69, "Te": 0.06}, "threshold_shift_V": -0.54, "largest_force_left_eV_per_angstrom": 0.086, "dopants": {"Te": {"effective_coordination_number": 3.45, "oxygen_bond_angstrom": 1.945, "share_of_its_oxygens_on_Si": 0.43, "share_of_its_oxygens_on_Hf": 0.43}, "Ti": {"effective_coordination_number": 4.54, "oxygen_bond_angstrom": 1.874, "share_of_its_oxygens_on_Si": 0.25, "share_of_its_oxygens_on_Hf": 0.58}}, "Si_O_Si_bridges": 43, "oxygens_on_one_Si": 10, "O_O_bonds": 0}, "structure_from_the_learned_potentials": {"cell_angstrom": [10.5, 10.5, 29.0], "elements": "Si O O O O Si O Si O O O O O O O O Si O O O O Si Si O Si Si Si Si O O O O O O O O O Si O O O Si Si O O O Si O Si Si Si Si O O Si O O O O O O O Si Si O O Si Si O Si O O Hf O O O Hf O O Hf O Hf Hf Hf O O O Hf Hf Hf O O O O O O O O O O O Hf O Hf Hf O O O Hf Hf O Hf O Hf O O O O O Hf Hf O O O O O Hf O O O O Hf Hf O Hf O O O O O O O Hf Hf O O Ti O O O Ti Ti O Te O O O O O O Te O O Ti O Ti O Ti", "tags": "111110011001101000000000011101110111111111001001100110110110101100000001212111111121211212121212122122221121111111212222212221112212211122221222111111111111111111111111", "positions_angstrom": [[1.306, 9.836, 11.429], [5.723, 3.024, 10.32], [8.156, 1.852, 13.541], [2.742, 9.306, 11.969], [4.398, 0.501, 10.175], [8.188, 0.898, 6.666], [1.486, 5.811, 5.018], [5.226, 1.609, 11.066], [9.819, 5.554, 11.763], [5.612, 6.841, 7.014], [10.018, 4.666, 8.277], [8.264, 3.39, 9.65], [7.978, 5.739, 13.876], [2.063, 1.444, 7.638], [8.811, 9.22, 10.09], [3.98, 1.221, 5.689], [5.26, 0.381, 6.26], [0.76, 6.857, 7.333], [5.217, 0.581, 7.86], [10.128, 4.132, 5.77], [8.543, 2.496, 6.993], [6.962, 6.324, 7.813], [1.515, 7.2, 5.927], [6.756, 0.891, 5.854], [4.861, 9.972, 8.968], [0.671, 4.98, 11.087], [9.616, 2.574, 10.083], [8.094, 0.917, 12.213], [9.312, 0.175, 5.692], [4.377, 1.951, 12.407], [7.238, 4.9, 11.543], [0.652, 5.672, 14.435], [3.102, 7.544, 6.14], [0.206, 8.622, 11.636], [6.27, 1.061, 15.082], [0.744, 0.513, 12.404], [6.228, 9.321, 9.557], [0.944, 0.745, 13.989], [1.448, 10.408, 9.914], [10.312, 1.733, 8.892], [6.518, 5.37, 9.091], [2.136, 5.589, 13.692], [1.259, 4.335, 5.731], [4.125, 8.691, 8.275], [1.274, 5.695, 9.729], [7.865, 5.227, 6.947], [2.407, 1.551, 6.007], [8.198, 7.443, 11.913], [8.319, 5.873, 12.3], [0.943, 5.465, 8.154], [9.067, 4.085, 7.026], [7.706, 9.166, 8.943], [6.606, 0.907, 11.598], [0.387, 9.993, 7.557], [9.077, 8.751, 11.6], [9.108, 1.488, 11.134], [1.448, 0.438, 5.311], [8.538, 9.907, 12.611], [1.854, 5.137, 12.174], [7.754, 7.709, 8.245], [0.305, 3.446, 10.748], [8.077, 10.421, 8.012], [6.901, 4.158, 10.125], [2.618, 2.953, 15.035], [0.643, 8.482, 5.374], [5.111, 9.277, 5.935], [0.287, 9.986, 5.933], [4.492, 8.036, 6.818], [2.027, 2.975, 5.274], [0.948, 0.635, 8.558], [1.867, 4.512, 7.234], [10.167, 0.589, 15.009], [8.497, 9.699, 22.444], [8.231, 2.494, 16.481], [4.616, 9.692, 23.93], [6.968, 7.714, 18.723], [10.067, 0.877, 19.892], [2.994, 4.403, 14.411], [6.12, 2.6, 20.031], [2.415, 6.198, 18.736], [1.135, 4.621, 18.364], [5.258, 7.795, 19.928], [0.662, 0.937, 23.541], [2.286, 9.765, 18.611], [7.382, 0.95, 22.161], [9.394, 8.638, 18.04], [6.066, 1.095, 17.938], [5.914, 0.945, 23.554], [4.764, 0.453, 16.489], [3.254, 6.183, 22.45], [3.539, 9.735, 20.217], [1.807, 9.685, 23.968], [7.827, 6.126, 16.792], [4.616, 6.186, 23.932], [3.645, 6.22, 20.367], [1.809, 6.182, 23.969], [0.253, 8.245, 15.644], [7.062, 6.198, 23.982], [1.812, 2.684, 23.968], [0.864, 6.248, 20.174], [4.666, 4.442, 21.967], [0.664, 7.936, 23.545], [4.662, 0.94, 21.969], [0.664, 4.435, 23.544], [2.36, 2.948, 18.472], [6.384, 4.428, 18.314], [4.619, 2.694, 23.924], [6.081, 3.965, 15.324], [7.622, 2.734, 18.527], [10.262, 8.023, 19.878], [8.816, 2.731, 20.326], [4.9, 0.978, 19.826], [3.665, 4.489, 18.395], [10.229, 4.479, 19.86], [9.909, 0.949, 21.957], [3.544, 2.688, 20.29], [9.914, 7.944, 21.962], [4.667, 7.935, 21.972], [9.867, 9.699, 23.915], [5.913, 4.445, 23.556], [8.5, 6.198, 22.45], [3.328, 9.506, 16.863], [7.384, 7.947, 22.164], [7.062, 2.696, 23.976], [7.059, 9.696, 23.974], [8.746, 9.584, 20.321], [5.011, 4.364, 19.889], [6.039, 9.766, 19.856], [2.136, 0.935, 22.153], [9.868, 6.193, 23.923], [8.602, 0.919, 18.57], [8.498, 2.699, 22.446], [3.252, 9.686, 22.451], [1.396, 7.983, 18.471], [7.506, 9.663, 18.376], [5.429, 6.714, 15.529], [9.911, 4.447, 21.961], [2.14, 7.934, 22.16], [7.384, 4.452, 22.166], [2.136, 4.434, 22.155], [3.516, 1.12, 18.204], [9.87, 2.695, 23.917], [5.915, 7.942, 23.559], [3.252, 2.687, 22.446], [1.559, 2.234, 14.07], [8.303, 10.123, 16.354], [6.881, 5.628, 15.378], [2.266, 6.41, 16.563], [2.083, 2.864, 16.517], [0.791, 2.506, 19.687], [4.635, 8.055, 16.438], [10.103, 9.691, 16.626], [1.96, 10.088, 14.496], [5.685, 2.593, 13.978], [8.867, 4.406, 18.425], [2.813, 7.044, 13.799], [8.853, 6.254, 20.142], [0.677, 0.234, 17.749], [5.896, 9.259, 16.922], [0.828, 9.793, 20.164], [0.436, 6.422, 16.174], [4.066, 2.104, 15.109], [4.509, 9.206, 14.718], [8.291, 1.222, 15.336], [4.189, 7.465, 18.221], [3.063, 8.865, 13.728], [6.186, 6.006, 20.208], [7.545, 5.891, 18.681]]}, "structure_after_r2SCAN": {"cell_angstrom": [10.5, 10.5, 29.0], "elements": "Si O O O O Si O Si O O O O O O O O Si O O O O Si Si O Si Si Si Si O O O O O O O O O Si O O O Si Si O O O Si O Si Si Si Si O O Si O O O O O O O Si Si O O Si Si O Si O O Hf O O O Hf O O Hf O Hf Hf Hf O O O Hf Hf Hf O O O O O O O O O O O Hf O Hf Hf O O O Hf Hf O Hf O Hf O O O O O Hf Hf O O O O O Hf O O O O Hf Hf O Hf O O O O O O O Hf Hf O O Ti O O O Ti Ti O Te O O O O O O Te O O Ti O Ti O Ti", "tags": "111110011001101000000000011101110111111111001001100110110110101100000001212111111121211212121212122122221121111111212222212221112212211122221222111111111111111111111111", "positions_angstrom": [[1.378, 9.81, 11.41], [5.765, 3.028, 10.338], [8.294, 1.851, 13.514], [2.823, 9.276, 11.919], [4.444, 0.51, 10.188], [8.188, 0.898, 6.666], [1.486, 5.811, 5.018], [5.298, 1.6, 11.079], [9.892, 5.528, 11.75], [5.612, 6.841, 7.014], [10.018, 4.666, 8.277], [8.303, 3.385, 9.675], [8.118, 5.661, 13.872], [2.063, 1.444, 7.638], [8.818, 9.203, 10.091], [3.98, 1.221, 5.689], [5.26, 0.381, 6.26], [0.76, 6.857, 7.333], [5.217, 0.581, 7.86], [10.128, 4.132, 5.77], [8.543, 2.496, 6.993], [6.962, 6.324, 7.813], [1.515, 7.2, 5.927], [6.756, 0.891, 5.854], [4.861, 9.972, 8.968], [0.746, 4.961, 11.078], [9.666, 2.576, 10.077], [8.188, 0.908, 12.193], [9.312, 0.175, 5.692], [4.508, 1.904, 12.461], [7.292, 4.914, 11.54], [0.8, 5.647, 14.436], [3.102, 7.544, 6.14], [0.26, 8.615, 11.608], [6.438, 1.061, 15.036], [0.848, 0.488, 12.398], [6.23, 9.312, 9.544], [1.121, 0.718, 13.967], [1.477, 10.405, 9.899], [10.318, 1.742, 8.859], [6.541, 5.364, 9.093], [2.264, 5.568, 13.663], [1.259, 4.335, 5.731], [4.125, 8.691, 8.275], [1.307, 5.693, 9.718], [7.865, 5.227, 6.947], [2.407, 1.551, 6.007], [8.271, 7.426, 11.942], [8.4, 5.85, 12.292], [0.943, 5.465, 8.154], [9.067, 4.085, 7.026], [7.713, 9.165, 8.944], [6.706, 0.911, 11.562], [0.387, 9.993, 7.557], [9.132, 8.737, 11.592], [9.214, 1.457, 11.116], [1.448, 0.438, 5.311], [8.608, 9.897, 12.61], [1.944, 5.111, 12.15], [7.754, 7.709, 8.245], [0.377, 3.431, 10.721], [8.077, 10.421, 8.012], [6.938, 4.161, 10.135], [2.782, 2.938, 15.012], [0.643, 8.482, 5.374], [5.111, 9.277, 5.935], [0.287, 9.986, 5.933], [4.492, 8.036, 6.818], [2.027, 2.975, 5.274], [0.948, 0.635, 8.558], [1.867, 4.512, 7.234], [10.347, 0.571, 14.983], [8.808, 9.65, 22.411], [8.445, 2.463, 16.443], [4.927, 9.643, 23.897], [7.213, 7.68, 18.689], [10.309, 0.834, 19.85], [3.144, 4.385, 14.37], [6.391, 2.548, 20.003], [2.665, 6.154, 18.702], [1.383, 4.575, 18.35], [5.505, 7.766, 19.882], [0.974, 0.888, 23.508], [2.526, 9.732, 18.589], [7.693, 0.901, 22.128], [9.639, 8.598, 17.993], [6.266, 1.068, 17.887], [6.225, 0.896, 23.521], [4.962, 0.418, 16.442], [3.565, 6.134, 22.417], [3.823, 9.66, 20.168], [2.118, 9.636, 23.935], [8.006, 6.088, 16.764], [4.928, 6.138, 23.898], [3.919, 6.182, 20.324], [2.12, 6.133, 23.936], [0.453, 8.203, 15.594], [7.373, 6.15, 23.949], [2.123, 2.635, 23.934], [1.133, 6.209, 20.148], [4.978, 4.394, 21.933], [0.976, 7.887, 23.512], [4.974, 0.891, 21.936], [0.975, 4.386, 23.511], [2.602, 2.904, 18.436], [6.627, 4.38, 18.285], [4.931, 2.646, 23.89], [6.217, 3.928, 15.376], [7.87, 2.695, 18.497], [10.529, 7.985, 19.845], [9.096, 2.685, 20.287], [5.16, 0.937, 19.78], [3.91, 4.438, 18.363], [10.484, 4.433, 19.825], [10.22, 0.9, 21.924], [3.817, 2.64, 20.25], [10.225, 7.895, 21.928], [4.978, 7.886, 21.939], [10.178, 9.65, 23.882], [6.224, 4.396, 23.523], [8.811, 6.15, 22.417], [3.536, 9.453, 16.815], [7.696, 7.898, 22.131], [7.374, 2.647, 23.943], [7.37, 9.647, 23.94], [9.03, 9.534, 20.287], [5.27, 4.321, 19.849], [6.307, 9.737, 19.809], [2.447, 0.886, 22.12], [10.179, 6.144, 23.89], [8.813, 0.87, 18.554], [8.809, 2.65, 22.412], [3.564, 9.637, 22.418], [1.651, 7.948, 18.45], [7.739, 9.611, 18.314], [5.594, 6.693, 15.428], [10.222, 4.398, 21.927], [2.451, 7.885, 22.127], [7.695, 4.403, 22.132], [2.447, 4.386, 22.122], [3.723, 1.064, 18.17], [10.181, 2.646, 23.884], [6.226, 7.893, 23.526], [3.563, 2.638, 22.413], [1.742, 2.203, 14.038], [8.509, 10.094, 16.317], [7.027, 5.587, 15.37], [2.432, 6.372, 16.539], [2.237, 2.846, 16.491], [1.056, 2.445, 19.654], [4.841, 8.028, 16.389], [10.322, 9.661, 16.583], [2.142, 10.062, 14.464], [5.83, 2.607, 13.983], [9.107, 4.364, 18.397], [2.951, 7.022, 13.758], [9.123, 6.221, 20.102], [0.89, 0.18, 17.709], [6.108, 9.23, 16.863], [1.098, 9.767, 20.129], [0.611, 6.401, 16.164], [4.236, 2.103, 15.111], [4.69, 9.203, 14.655], [8.47, 1.193, 15.298], [4.442, 7.414, 18.164], [3.239, 8.843, 13.672], [6.45, 5.967, 20.166], [7.783, 5.852, 18.659]]}, "run_times": ["melt and quench of 2 cells with the learned potential PET-MAD, 64 runs (168 atoms): 2,744 to 5,994 s each on 4 vCPUs (AMD EPYC, Intel Xeon).", "r²SCAN relaxation, 128 runs (168 atoms): 97 to 1,153 s each on 16 vCPUs (AMD EPYC, Intel Xeon).", "HSE06 single point, 4 runs (168 atoms): 422 to 689 s each on 16 vCPUs (AMD EPYC, Intel Xeon)."]}